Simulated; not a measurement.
{"formula": "Ti4CoIn3", "space_group": "P4/mmm", "property": "magnetic ground state among collinear orders", "method": {"name": "r²SCAN", "program": "dft", "known_error": "On metals of V to Ni other than oxides and halides in our tests, it told rightly whether a magnet has a net moment or is an antiferromagnet in 82 of 96, made strong magnets' net moments 14% too large on average, and gave moments to 13 of 22 that have no magnetic order. Its competing phases and elements may have used any of our builds. Put on one zero, their energies agreed within 0.13 meV per atom in nine of ten, but about one magnetic run in fifty ended in another state."}, "notes": ["The moments are spins alone, and a site's is that within a sphere whose radius is about 0.4 of its atom's shortest bond.", "A label such as Ti1 counts that element's sites, in the structure's order.", "Moments that are too large can reverse the polarisation's sign, as they do in iron.", "r²SCAN puts the magnetic metals Cr, Fe and Co too low in energy beside many of their compounds, so one that has been made can seem unstable, most of all where that element is among its competing phases.", "In our tests r²SCAN made most magnetic metals' net moments too large, a few by over half. A weak moment can be several times too large, and even a large one may not be real."], "caution": "Some of these results are doubtful; see the notes after them.", "structure": {"cell": {"a": 2.976, "c": 15.913}, "sites": [["Ti", "2g", 0, 0, 0.0949], ["Ti", "2g", 0, 0, 0.366], ["Co", "1c", 0.5, 0.5, 0], ["In", "1d", 0.5, 0.5, 0.5], ["In", "2h", 0.5, 0.5, 0.2327]], "relaxed_in": "r²SCAN", "starting_structure": "a calculated one from the Alexandria database"}, "values": {"magnetic_order": "ferrimagnetic", "kind_of_order_is_decided_in_this_method": true, "net_moment_μB_per_formula_unit": 1.0, "magnetisation_T": 0.083, "site_moments_μB": {"Ti1": 0.43, "Ti2": -0.05, "Co": [1.46, -1.53]}, "spin_polarisation_at_fermi_level_percent": -9, "list_of_orders": [{"order": "the ground state's order (spins opposed in half of the Co–Co pairs at 3.01 Å, all at 4.26 Å and all at 15.58 Å)", "energy_meV_per_magnetic_atom": -6.2}, {"order": "spins opposed in half of the Co–Co pairs at 3.01 Å, all at 4.26 Å and none at 15.58 Å", "energy_meV_per_magnetic_atom": -5.5}, {"order": "parallel spins", "energy_meV_per_magnetic_atom": 0}, {"order": "spins opposed in none of the Co–Co pairs at 3.01 Å, none at 4.26 Å and all at 15.58 Å", "energy_meV_per_magnetic_atom": 2.7}, {"order": "spins opposed in all of the Co–Co pairs at 3.01 Å, none at 4.26 Å and none at 15.58 Å", "energy_meV_per_magnetic_atom": 45}]}, "ground_state": {"method": "r²SCAN", "program": "dft", "energy_above_hull_meV_per_atom": 47}, "notes_on_the_results": {"notes": ["By their coarse meshes of k-points, the list's energies can be several meV off.", "The polarisation is averaged over about 0.1 eV, and is negative since it favours the minority spin.", "Spins are opposed in half of the Co–Co pairs at 2.98 Å and in all at 4.21 Å.", "This is the lowest state found from ten collinear starts. The list's distances and energies, per Co, are from rougher runs with fewer k-points, on the structure relaxed from parallel spins. With the two compared states relaxed and with the full k-points, this state lies 18.0 meV per Co below parallel spins. The list leaves out further states, from +9.6 up.", "This order ends lower than in the list, after a relaxation that strains the crystal by up to 2.1%."]}}